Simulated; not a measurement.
{"formula": "MgTi5Zn6", "space_group": "Immm", "property": "electric field gradients and quadrupole couplings", "method": {"name": "r²SCAN", "program": "dft", "known_error": "In our tests on 74 crystals, none a known magnet or with a U, 83 quadrupole couplings lay typically 10% from the measured ones, but small ones can be far off, and in four salts with nearly degenerate d orbitals Fe's Mössbauer splittings were mostly 1.6 to 3 times too large."}, "notes": ["The gradients are for atoms at rest. Vzz is the tensor's principal value of largest size. A coupling is the size of eQVzz/h, for the isotope's tabulated quadrupole moment Q (Stone, IAEA, INDC(NDS)-0833, 2021). A site's number counts its element's sites in the structure's order.", "The gradients are those of the magnetic state, whose order, uneven filling of the orbitals or slight distortion can give a site a gradient or an asymmetry that the structure's symmetry forbids. Where it makes a site's atoms differ, the largest is given. An NQR line leaves out the hyperfine field of that order, which would split it.", "The remaining notes are on the crystal's structure and ground state.", "r²SCAN can give a metal moments that are too large, or that the real one lacks, and can choose the wrong order."], "caution": "Some of these results are doubtful; see the notes after them.", "structure": {"cell": {"a": 4.027, "b": 7.626, "c": 12.185}, "sites": [["Mg", "2a", 0, 0, 0], ["Ti", "2d", 0.5, 0, 0.5], ["Ti", "4i", 0, 0, 0.3367], ["Ti", "4j", 0.5, 0, 0.175], ["Zn", "4h", 0, 0.253, 0.5], ["Zn", "8l", 0, 0.248, 0.1671]], "relaxed_in": "r²SCAN", "starting_structure": "a calculated one from the Alexandria database"}, "values": {"sites": {"Mg": {"Vzz_1e21_V_per_m2": 0.94, "asymmetry": 0.44, "isotope": "25Mg", "quadrupole_coupling_size_MHz": 4.54, "highest_NQR_line_MHz": 1.31}, "Ti1": {"Vzz_1e21_V_per_m2": 2.48, "asymmetry": 0.16, "isotope": "49Ti", "quadrupole_coupling_size_MHz": 14.8, "highest_NQR_line_MHz": 3.16}, "Ti2": {"Vzz_1e21_V_per_m2": 1.8, "asymmetry": 0.35, "isotope": "49Ti", "quadrupole_coupling_size_MHz": 10.8, "highest_NQR_line_MHz": 2.28}, "Ti3": {"Vzz_1e21_V_per_m2": 1.34, "asymmetry": 0.23, "isotope": "49Ti", "quadrupole_coupling_size_MHz": 8.0, "highest_NQR_line_MHz": 1.7}, "Zn1": {"Vzz_1e21_V_per_m2": 3.53, "asymmetry": 0.4, "Vzz_axis": "along a", "isotope": "67Zn", "quadrupole_coupling_size_MHz": 10.4, "highest_NQR_line_MHz": 3.03}, "Zn2": {"Vzz_1e21_V_per_m2": -4.62, "asymmetry": 0.53, "Vzz_axis": "at 58° to its shortest bond (to Ti)", "isotope": "67Zn", "quadrupole_coupling_size_MHz": 13.6, "highest_NQR_line_MHz": 3.9}}}, "ground_state": {"method": "r²SCAN", "program": "dft", "energy_above_hull_meV_per_atom": 36, "magnetic_order": "antiferromagnetic"}, "notes_on_the_results": {"notes": ["At Mg, Ti1, Ti2 and Ti3, a coarser mesh of k-points may change the gradient by up to a quarter, or by 0.04 × 10²¹ V/m² where it is small.", "The remaining notes are on the crystal's structure and ground state.", "The crystal's relaxation moved far from the starting structure."]}, "run_times": {"this_property": ["r²SCAN single point with electric field gradients, 2 runs (24 atoms, spin-polarised): 58 s (240 k-points) and 99 s (528 k-points) on 16 vCPUs (AMD EPYC)."]}}